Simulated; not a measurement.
{"formula": "ZnInPS", "space_group": "R3m", "property": "point defect", "of": {"defect": "interstitial H"}, "method": {"name": "r²SCAN supercell at one k-point, searched from several starting structures in PBEsol, corrected for its size, and set against HSE06's band edges", "program": "VASP 6.6.1, with our DFT code for the band edges and the permittivity, and pydefect 0.10.1 for the correction", "known_error": "Hydrogen's levels were 0.07 eV from measured ones on average in eight semiconductors; formation energies were 0.5 eV off for Schottky and Frenkel pairs, nearly all in halides, and a like calculation of neutral oxygen vacancies was 0.8 eV off."}, "notes": ["Charges from +1 to −1 were calculated, in a supercell of 48 atoms whose images lie 10.6 Å apart. There, at one mean-value k-point, away from Γ, VASP relaxed twelve defect structures with PBEsol, and then, with r²SCAN, the best at each charge that the defect held. A relaxation stops, often at its first step in the second functional, once it is predicted to gain under 4 meV more in the first or 8 meV in the second, and that gain is counted. One that runs out of steps may have up to 50 meV left. The size correction (after Kumagai and Oba) uses a static permittivity of 10.3 to 11.5 by axis.", "H₂ is taken as no richer than at 1000 K and 1 bar, and all else is at 0 K. Steam and hydrogen's other gaseous compounds are counted only as solids at 0 K, so in a crystal that hydrogen reduces easily the true formation energy is higher.", "Only its likeliest places were calculated, so a lower one may have been missed. Only the nearest neighbours are listed, so longer bonds may be left out.", "The remaining notes are on the crystal's structure and ground state.", "The gap in r²SCAN is typically 20 to 30% too narrow, by our tests."], "structure": {"cell": {"a": 4.033, "c": 19.538}, "sites": [["Zn", "3a", 0, 0, 0], ["In", "3a", 0, 0, 0.4977], ["P", "3a", 0, 0, 0.1196], ["S", "3a", 0, 0, 0.6279]], "relaxed_in": "r²SCAN", "starting_structure": "a calculated one from the Alexandria database"}, "values": {"host_band_gap_eV": 1.69, "stable_charges": [1, -1], "transition_levels": [{"charges": "+1/-1", "above_valence_band_eV": 1.09, "below_conduction_band_eV": 0.6}], "formation_energy_with_fermi_level_at_valence_band_top_eV": {"+1": 0.85, "-1": 3.03}, "formation_energy_with_fermi_level_in_mid_gap_eV": 1.69, "growth_for_these_energies": {"favours_the_defect": "most", "chemical_potentials_from_elements_at_0_K_eV": {"H": -0.71}, "in_equilibrium_with": ["H₂ gas at 1000 K and 1 bar"]}}, "ground_state": {"method": "r²SCAN", "program": "our DFT code", "energy_above_hull_meV_per_atom": 67, "magnetic_order": "none"}, "notes_on_the_results": {"notes": ["Aligned by the mean electrostatic potential, HSE06's valence-band top lies 0.27 eV below r²SCAN's, and its conduction-band bottom 0.19 eV above r²SCAN's, whose gap is 1.23 eV with the supercell's settings. Unless it is said below, a deep level stays put while those edges move, so its depth changes by that edge's shift.", "The level (+1/−1) takes more than one electron at once (negative U), and there the charge 0 lies 0.41 eV higher with its electron self-trapped (and its self-interaction taken out).", "At a charge of +1, it has 1 S at 1.36 Å, and one Zn atom has moved 0.8 Å away from it. At a charge of −1, it has 1 Zn at 1.65 Å.", "The following capture's numbers are only for information, and aren't settled, since one of its two states is never stable. At a charge of 0 the defect can capture a hole from the valence-band top, which frees 1.50 eV. The atoms then move, by 3.9 amu^½ Å in mass-weighted distance, and give 1.16 eV to phonons, so the emission peaks at 0.35 eV. Of that relaxation, 0.09 eV is the correction for the cell's size, mostly for the ions' polarisation beyond it. The motion and its forces are only those within the cell. By the forces that set off that motion, the phonons' mean energy is 130 meV, and so the Huang–Rhys factor is 8.9. That makes the band 0.91 eV wide at half its height in the cold, and 0.92 eV at 300 K. The two states' parabolas cross 0.03 eV up, which is the classical barrier to capture without light. Any error in HSE06's gap passes into these energies. This capture is at the level (+1/0), 1.50 eV above the valence-band top and 0.19 eV below the conduction-band bottom. That isn't among the levels above, since the state at a charge of 0 misses being stable by 0.41 eV where it comes nearest. In that state the electron traps itself. 33% of its orbital is on one S, with 22% on one Zn and 13% on one H nearby. The S's bond to H, of 1.36 Å, lengthens by 0.30 Å, its 2 bonds to Zn, of 2.50 Å, shorten by 0.08 Å, and its bond to In, of 2.64 Å, shortens by 0.10 Å.", "With the Fermi level at the valence-band top, the formation energy is 2.35 eV at a charge of 0. By these runs that charge is never stable."]}, "run_times": {"this_property": ["Our DFT code, r²SCAN single point (4 atoms, 108 k-points): 3 s on 4 vCPUs (AMD EPYC).", "Our DFT code, HSE06 single point (4 atoms, 196 k-points): 11 s on 16 vCPUs (AMD EPYC).", "Our DFT code, r²SCAN single point with band energies (4 atoms, 196 k-points, bands at 4 k-points): 3 s on 4 vCPUs (AMD EPYC).", "Our DFT code, r²SCAN DFPT Γ-point phonons, permittivity and Born charges with their ground state (4 atoms, 256 k-points, 864-point k-mesh for the density and further k-points of its own for the field's response): 21 s on 16 vCPUs (AMD EPYC).", "pydefect, finite-size charge corrections, 15 runs: 2 to 3 s each on 4 vCPUs (AMD EPYC), summing to 39 s.", "Its runs, timed or not, include those on the perfect crystal, and any on an element, but not those behind its hull of competing phases."]}}